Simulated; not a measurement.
{"property": "capture of carriers at a defect's level", "host": "wurtzite ZnO", "formula": "ZnO", "space_group": "P6_3mc", "defect": "C on a site of O", "symbol": "C_O", "level": "(+6/+5)", "method": "Every value is calculated by DFT, and not measured, in our plane-wave PAW DFT code. Each is under its method's name: the screened hybrid HSE06; DD-r²SCAN, which is r²SCAN with a share of 1/ε∞ = 0.229 of unscreened exact exchange; the middle-range hybrid HISS; or plain r²SCAN, whose gap is too narrow. The cell has 140 sites, on r²SCAN's lattice, with one mean-value k-point and smooth cutoffs centred on 510 eV (HSE06 and HISS) and 540 eV (DD-r²SCAN and r²SCAN). Each charge's start came from a search of many sites, shapes and spins in r²SCAN and HSE06. HSE06 relaxed those starts. To find two states that a downhill path joins, one charge's structure is then given the other charge and relaxed. Each method relaxed both states at those spins, and followed each along the line through the minima, with closed shells kept unpolarised. Lower electronic states were searched for at both minima's structures, and not at the other points. The points take a looser SCF tolerance than the default, which moved a test's energy by under 0.2 meV. Where the carrier leaves its orbital on the defect, the difference of the two curves is extended as a straight line. Levels have Kumagai and Oba's correction (Phys. Rev. B 89, 195205), and count from that method's own band edges. The ions beyond the cell are added, as a second vibration that a point charge displaces, to the relaxation energies, Huang–Rhys factors, light, barriers and cross-sections. Cross-sections follow Alkauskas, Yan and Van de Walle (Phys. Rev. B 90, 075202), on each method's anharmonic curves. All take HSE06's electron–phonon coupling with the bands within 26 meV of the edge, uncorrected for the cell's charge, and a point charge's Sommerfeld factor at HSE06's harmonic mean mass. That analysis is by our own code. There is no spin–orbit coupling, dispersion term, vibrational entropy or narrowing of the gap by vibrations.", "lab_check": {"result": "This kind missed most of the marks that were set before it was compared with measurements. Only its levels passed. The figures are HSE06's, mostly for Si, Ge and GaN, and no gate oxide or silicon nitride was checked.", "levels": "Passed in HSE06 and DD-r²SCAN, and missed in the other two. 55 of 57 were found, and missed by 0.13 eV on average (10% of the gap), and by up to 0.67. DD-r²SCAN's missed by 0.13, HISS's by 0.18 and r²SCAN's by 0.28. Differences within a host missed by 0.14 eV, which is 90% of their mean size, though those over 0.2 eV had the right sign in 93% of pairs. The only three in oxides (Ga₂O₃ and ZnO) were all about 0.4 eV too shallow (34 to 71% of their depth). HSE06's gaps of GaN and AlN are 8% too narrow, and the other hybrids' 5 to 16% too wide. Oxides' gaps may be further off.", "relaxation_energies": "Missed. 20 were too large by 0.17 eV on average (53% of the measured mean), as an offset and not a factor, and the other hybrids' were larger still. In GaN about 0.07 eV of that comes from how the measured ones are defined. Changes within a host were good to 28%, and those over 0.1 eV had the right sign in 96% of pairs. Ten phonon energies were 37% too low, largely as they leave out the ions beyond the cell.", "light": "Missed. All 16 energies were too low, by 0.45 eV on average (17%; DD-r²SCAN's missed by 12% and HISS's by 11%) and by up to 1.3 in ZnO, though changes over 0.2 eV within a host all had the right sign. Ten widths in GaN were within 11% on average, but their order was unreliable.", "cross_sections": "Missed badly. 30 of 44 got a value. The 16 that release under three times their relaxation energy were off by a median factor of 10, and by up to 10⁵. The other 14 were off by a median factor of about 6,000, and by up to 10¹⁰ or more, nearly all too low, as were all 7 at attractive centres.", "barriers": "Missed. The cross-sections' own had a value for only 11, which missed by 0.02 eV on average, or as much as their size. Of the 16 classical barriers on the curves, 8 were under 0.1 eV, and the rest were 0.12 to 2.3 eV. So a high barrier or a small cross-section here doesn't show that the real capture is slow."}, "known_error": "A random sample, of 69 levels of 25 defects, was repeated in HSE06 in a cell about twice as large, at one k-point. In gaps over 2 eV the levels moved by 0.3% of the gap on average, the relaxation energies by 1.5% of their mean and the barriers by 5% of theirs. In narrower gaps those were 1.3%, 7% and 27%, the last mostly in a few cases. Cross-sections typically moved under twofold, but at worst by over 10⁵ (in Ge). By the later, fuller set of those repeats, about one in nine distances between the minima, and one in seven Huang–Rhys factors, moved by 10% or more. Searching 26 crossings in all coordinates changed their barriers by about 20% of their mean, and lowered 5 by over 0.1 eV. In a small cell, VASP's HSE06 repeated 172 sums of the two relaxation energies to 0.3% of their mean in the wider gaps, and to 0.5% in the narrower. In one more it ended in another electronic state, and was 55% higher. A barrier that rests on an extended curve is rough. Searching 47 defects again, with three times the random moves, found a state that was over 0.1 eV lower at 5 of their 154 stable charges (3%), all in oxides.", "definitions": "Q is the mass-weighted distance along the straight line from the higher charge's minimum (x = 0) to the lower's (x = 1). A charge's relaxation energy is its energy at the other's structure above its own minimum. Its phonon energy is from the cell's curvature along Q about that minimum, and its Huang–Rhys factor counts the phonons in its relaxation. A barrier on the curves is the least classical energy at which the two states meet, with the carrier at its band's edge. Tunnelling or a crossing off the line can make a real activation energy far lower, and a repulsive centre's field adds to it. Marcus's is (released − λ)²/4λ, for the mean relaxation energy λ, where the two are within twofold. A capture is inverted if it releases more than the final charge's relaxation energy. Light's energies are vertical ones, between the level and that band's edge. They're given where they lie in the gap and both charges keep the carrier on the defect, and don't show that it glows. A width is at half height, for a Gaussian. It takes one vibration along the line for all those in the cell, and so is narrower than they would give wherever soft and stiff ones both take part. A cross-section is for direct capture by many phonons alone, into one final structure, and is the coefficient over √(3kT/m), with the density-of-states mass. It leaves out capture through excited or hydrogen-like states, other vibrations, Auger capture and light, so a real one can be far larger. The carrier is taken to be in its band, though many oxides trap holes by themselves. A host's atom between the sites, with an empty site beside it, has sometimes just swung aside by about 1 Å, with its bonds whole. A small v is a vacancy.", "notes_with_values_in_HSE06_unless_they_name_another_method": ["Some of these results are doubtful; see the notes after them."], "band_gap_eV": {"HSE06": 2.54, "DD-r²SCAN": 3.35, "HISS": 3.46, "r²SCAN": 1.26}, "level_above_valence_band_eV": {"HSE06": 0.88, "DD-r²SCAN": 1.32, "HISS": 1.43, "r²SCAN": -0.09}, "distance_between_the_minima_u½Å": {"HSE06": 9.89, "DD-r²SCAN": 10.28, "HISS": 10.7, "r²SCAN": 10.72}, "longest_move_of_an_atom_Å": {"HSE06": 0.83, "DD-r²SCAN": 0.86, "HISS": 0.88, "r²SCAN": 0.9}, "part_of_each_relaxation_energy_from_ions_beyond_the_cell_eV": 0.21, "states": [{"charge": 6, "net_spin_μB": 0, "structure_in_HSE06": "One Zn lies between the sites, with 5 O at 1.99 to 2.19 Å, 1 C at 2.45 Å and 2 Zn at 2.55 to 2.56 Å. One O lies between the sites, with 1 C at 1.29 Å, 2 Zn at 1.99 to 2.37 Å and 2 O at 2.18 to 2.24 Å. One C lies 0.55 Å from a 4-fold site of Zn, with 3 O at 1.28 to 1.29 Å. A 4-fold site of O is empty, 2.19 Å from the Zn, 1.10 Å from the O and 2.17 Å from the C. A 4-fold site of O is empty, 2.28 Å from the Zn, 2.27 Å from the O and 2.37 Å from the C. The two empty sites are 3.21 Å apart. Of the host's other atoms, these have drawn together: Zn–Zn from 3.24 to 2.71 Å. Of the host's other atoms, these have drawn apart: O–Zn from 1.97 to 2.67 Å, Zn–O from 1.97 to 3.33 Å and Zn–O from 1.98 to 2.73 Å.", "relaxation_energy_eV": {"HSE06": 1.57, "DD-r²SCAN": 1.64, "HISS": 1.71, "r²SCAN": 1.34}, "phonon_energy_meV": {"HSE06": 16, "DD-r²SCAN": 17, "HISS": 18, "r²SCAN": 16}, "Huang_Rhys_factor": {"HSE06": 87.0, "DD-r²SCAN": 88.0, "HISS": 86.0, "r²SCAN": 75.0}}, {"charge": 5, "net_spin_μB": 1, "structure_in_HSE06": "One Zn lies between the sites, with 4 O at 2.03 to 2.56 Å, 1 C at 2.51 Å and 2 Zn at 2.53 to 2.55 Å. One C lies 0.61 Å from a 4-fold site of Zn, with 3 O at 1.28 to 1.29 Å. One O lies between the sites, with 1 C at 1.29 Å, 2 Zn at 2.03 to 2.52 Å and 2 O at 2.21 to 2.23 Å. A 4-fold site of O is empty, 1.53 Å from the Zn, 2.51 Å from the C and 2.39 Å from the O. A 4-fold site of O is empty, 2.53 Å from the Zn, 2.16 Å from the C and 1.00 Å from the O. The two empty sites are 3.21 Å apart. Of the host's other atoms, these have drawn apart: Zn–O from 1.97 to 2.95 Å.", "relaxation_is_a_rough_one_from_an_extended_curve_in": "HSE06, DD-r²SCAN, HISS and r²SCAN", "relaxation_energy_eV": {"HSE06": 1.06, "DD-r²SCAN": 1.15, "HISS": 1.34, "r²SCAN": 1.0}, "phonon_energy_meV": {"HSE06": 14, "DD-r²SCAN": 15, "HISS": 17, "r²SCAN": 14}, "Huang_Rhys_factor": {"HSE06": 65.0, "DD-r²SCAN": 66.0, "HISS": 70.0, "r²SCAN": 61.0}}], "electron_capture": {"reaction": "C_O(+6) + e⁻ → C_O(+5)", "centre": "attractive", "energy_released_eV": {"HSE06": 1.66, "DD-r²SCAN": 2.03, "HISS": 2.03, "r²SCAN": 1.35}, "barrier_rests_on_an_extended_curve_in": "HSE06, DD-r²SCAN, HISS and r²SCAN", "barrier_on_the_curves_eV": {"HSE06": "0.1 to 0.2, by where the extension begins", "DD-r²SCAN": "0.2 to 0.4, by where the extension begins", "HISS": "0.1 to 0.2, by where the extension begins", "r²SCAN": 0.06}, "Marcus's_barrier_eV": {"HSE06": 0.02, "DD-r²SCAN": 0.07, "HISS": 0.04, "r²SCAN": 0.01}, "doubts_on_the_cross_section": "An attractive centre often captures much faster through its hydrogen-like states. A value over 1.7e-13 cm² passes what s-wave scattering allows at 300 K, so it only shows that the capture is very fast.", "direct_multiphonon_cross_section_at_300_K_cm²": {"r²SCAN": 9.9e-12}, "in_HSE06": {"coupling_eV_per_u½Å": 0.084, "coupling_taken_at": "C_O(+5)", "Sommerfeld_factor_at_300_K": 53.0}}, "hole_capture": {"reaction": "C_O(+5) + h⁺ → C_O(+6)", "centre": "repulsive", "energy_released_eV": {"HSE06": 0.88, "DD-r²SCAN": 1.32, "HISS": 1.43, "r²SCAN": -0.09}, "barrier_rests_on_an_extended_curve_in": "r²SCAN", "barrier_on_the_curves_eV": {"DD-r²SCAN": 0.03, "HISS": 0.03}, "Marcus's_barrier_eV": {"HSE06": 0.04, "DD-r²SCAN": 0.0, "HISS": 0.0, "r²SCAN": 0.34}, "doubts_on_the_cross_section": "In DD-r²SCAN and HISS the curves cross close to the minimum at which the coupling was taken, where a coupling that is linear in the move vanishes, so the cross-section may be off tenfold or more, mostly by being too small. A point charge overstates the repulsion of so heavy or weakly screened a carrier.", "direct_multiphonon_cross_section_at_300_K_cm²": {"HSE06": "under 1e-24", "DD-r²SCAN": "under 1e-24", "HISS": "under 1e-24", "r²SCAN": "under 1e-24"}, "in_HSE06": {"coupling_eV_per_u½Å": 0.004, "coupling_taken_at": "C_O(+5)", "Sommerfeld_factor_at_300_K": 1.6e-11}}, "agreement_between_methods": {"the_level_lies": {"in the gap's lower half": "HSE06, DD-r²SCAN and HISS", "outside the gap": "r²SCAN"}, "the_electron's_capture_is": {"inverted": "HSE06, DD-r²SCAN, HISS and r²SCAN"}, "the_hole's_capture_is": {"not inverted": "HSE06, DD-r²SCAN, HISS and r²SCAN"}, "range_of_λ_among_the_hybrids_as_percent_of_its_mean": 15}, "atoms_in_HSE06": {"orbital_that_takes_the_carrier": "By Löwdin's projections at x = 0.43 and one k-point, which can make like atoms differ, it has 20% on Zn1 (mostly s), 12% on Zn6 (mostly s), 9% on Zn5 (mostly s) and 7% on Zn3 (mostly s), and 13% on the half of the atoms that is furthest from the defect.", "bonds_and_near_distances_that_change_most_Å_from_+6_to_+5": ["Zn1–O5 2.099 → 3.064", "Zn1–O1 1.995 → 2.564", "Zn1–Zn5 3.118 → 2.548", "Zn1–Zn6 3.027 → 2.531", "O4–Zn8 2.666 → 2.246", "Zn1–Zn7 2.548 → 2.854"], "columns": "atom | place at x = 0, in Å from the defect's middle | move to x = 1, in Å | moments at x = 0 and 1, in μB | Bader charges likewise", "nearest_atoms": ["C1 | -1.10 0.04 -0.67 | 0.21 -0.12 -0.17 | 0.00 0.02 | 2.36 2.34", "Zn1 | 0.91 1.07 0.31 | -0.44 -0.10 0.70 | 0.00 0.28 | 1.32 0.90", "O1 | -0.01 -0.57 -0.36 | 0.24 -0.14 -0.56 | 0.00 0.01 | -1.27 -1.31", "O2 | -1.04 1.32 -0.66 | 0.20 -0.15 0.13 | 0.00 0.04 | -1.29 -1.28", "O3 | -2.17 -0.61 -0.94 | 0.15 -0.05 -0.06 | 0.00 0.00 | -1.29 -1.29", "O4 | 0.87 2.68 1.49 | 0.00 0.20 0.10 | 0.00 0.04 | -1.28 -1.28", "O5 | 2.39 1.99 -0.86 | 0.15 0.10 -0.09 | 0.00 0.00 | -1.28 -1.28", "O6 | 2.42 0.24 1.51 | -0.10 0.02 0.03 | 0.00 0.08 | -1.29 -1.27", "Zn2 | 0.85 -2.78 -0.29 | 0.00 0.04 -0.04 | 0.00 0.00 | 1.34 1.34", "Zn3 | -2.69 -0.94 2.46 | 0.20 0.09 -0.07 | 0.00 0.07 | 1.27 1.23", "Zn4 | 0.94 -0.76 -3.40 | -0.03 0.02 0.20 | 0.00 0.00 | 1.30 1.32", "Zn5 | -0.76 2.54 2.49 | -0.07 -0.04 0.10 | 0.00 0.08 | 1.28 1.20", "Zn6 | 1.31 -1.03 2.46 | -0.24 0.04 0.04 | 0.00 0.13 | 1.28 1.15", "Zn7 | 3.32 0.42 -0.23 | -0.40 -0.07 -0.10 | 0.00 0.00 | 1.26 1.28", "Zn8 | 0.92 5.17 2.43 | 0.01 -0.17 -0.09 | 0.00 0.00 | 1.28 1.30"]}, "curves_in_HSE06": {"columns": "x | Q in u½Å | the cell's energy in eV above its own minimum, of C_O(+6) | of C_O(+5). Brackets mark a point that the curve leaves out, as one charge's electrons are changing their state there or before it, and a dash one that wasn't obtained.", "points": ["-0.61 | -5.98 | 2.683 | (3.175)", "-0.50 | -4.90 | 1.475 | (1.971)", "-0.37 | -3.66 | 0.661 | (1.157)", "-0.25 | -2.45 | 0.244 | (0.735)", "0.00 | 0.00 | 0.000 | (0.449)", "0.14 | 1.41 | 0.050 | (0.429)", "0.29 | 2.82 | 0.176 | (0.412)", "0.43 | 4.24 | 0.354 | 0.349", "0.57 | 5.65 | 0.566 | 0.244", "0.71 | 7.06 | 0.803 | 0.130", "0.86 | 8.47 | 1.065 | 0.038", "1.00 | 9.89 | 1.362 | 0.000", "1.29 | 12.71 | 2.153 | 0.226", "1.45 | 14.33 | 2.820 | 0.645", "1.62 | 16.05 | (3.826) | 1.455", "1.78 | 17.62 | (5.159) | 2.671"]}, "host_crystal": {"primitive_cell_Å": ["3.2354 0.0000 0.0000", "-1.6177 2.8020 0.0000", "0.0000 0.0000 5.2115"], "supercell_matrix": [[2, 4, -1], [1, -3, -1], [-4, -3, -1]], "nearest_image_Å": 12.4, "means_over_directions_in_r²SCAN": {"optical_permittivity": 4.36, "static_permittivity": 9.08, "mean_longitudinal_optical_phonon_meV": 70}, "masses_of_one_band_and_valley_in_HSE06": {"electron": {"density_of_states": 0.25, "harmonic_mean": 0.25}, "hole": {"density_of_states": 1.7, "harmonic_mean": 0.7}}}, "notes_on_the_results": {"notes_with_values_in_HSE06_unless_they_name_another_method": ["This C_O(+6) lies 0.38 eV above the lowest that was found at that charge, and so is metastable. The level between the two charges' lowest states is at 1.26 eV from the valence band's edge.", "C_O(+5) is never the lowest charge (a negative U), by at least 0.67 eV: +6 and +4 are equal at 0.59 eV from the valence band's edge.", "In HSE06, DD-r²SCAN, HISS and r²SCAN the charge correction of C_O(+6) is large or fits poorly, so the level is less sure.", "In HSE06, DD-r²SCAN, HISS and r²SCAN the charge correction of C_O(+5) is large or fits poorly, so the level is less sure.", "In HSE06, DD-r²SCAN, HISS and r²SCAN an atom moves by over 0.6 Å, so one straight vibration describes the change only roughly.", "In r²SCAN the level lies outside the gap, so one of the two charges would give up its carrier to a band."]}, "run_times": ["HSE06 relaxation and search for lower electronic states in our DFT code, 4 runs (140 atoms): 19 to 27 s each on one H100.", "HSE06 in our DFT code: both charges' relaxations, the points of both curves, and the searches for lower electronic states (140 atoms): 168 s on one H100.", "HSE06 relaxation of the perfect supercell, and band edges in the primitive cell, in our DFT code (140 atoms): 13 s on one H200.", "HSE06 electron–phonon couplings with the band edges in our DFT code (140 atoms): 78 s on one H100.", "DD-r²SCAN in our DFT code: both charges' relaxations, the points of both curves, and the searches for lower electronic states (140 atoms): 222 s on one H100.", "DD-r²SCAN relaxation of the perfect supercell, and band edges in the primitive cell, in our DFT code (140 atoms): 17 s on one H200.", "HISS in our DFT code: both charges' relaxations, the points of both curves, and the searches for lower electronic states (140 atoms): 229 s on one H100.", "HISS relaxation of the perfect supercell, and band edges in the primitive cell, in our DFT code (140 atoms): 26 s on one H200.", "r²SCAN in our DFT code: both charges' relaxations, the points of both curves, and the searches for lower electronic states (140 atoms): 813 s on 32 vCPUs (AMD EPYC 9755).", "r²SCAN relaxation of the perfect supercell, and band edges in the primitive cell, in our DFT code (140 atoms): 12 s on 32 vCPUs (AMD EPYC)."]}